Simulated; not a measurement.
{"formula": "YNi3Al9", "space_group": "R32", "property": "surface energy and work function", "of": {"face": "(1 0 -1 1)", "terminations": ["Al, with Al at 0.42 Å and Ni at 0.50 Å beneath it as cut", "Al, with Ni at 0.09 Å beneath it as cut"]}, "method": {"name": "r²SCAN on a slab", "program": "dft", "known_error": "In our r²SCAN tests, work functions were 0.2 eV too low on average and up to 0.7 (37 faces of 16 crystals), and five elements' mean surface energies within 21% of measurement; compounds' are untested."}, "notes": ["The slab has no spin, so any moment that Ni would take up at the face is left out.", "The surface stress is rough: in our test on one face of a metal, it went from 0.8 to 1.9 N/m with the mesh and the thickness.", "The cut breaks 20.7 Al–Al (2.61 to 2.82 Å), 13.3 Ni–Al (2.43 to 2.60 Å), 4.4 Y–Al (2.98 to 3.05 Å) and 3.0 Y–Ni (3.27 Å) bonds per nm², for the two new faces together.", "The slab's two sides differ, so its energy and stress are their means, and any pair of numbers is in the order of the terminations.", "The slab is bare and stoichiometric. A learned potential (PET-OMat) chose its cut and starting positions, from which r²SCAN relaxed it, with its middle held. A reconstruction may have been missed, and no other thickness was tried."], "values": {"mean_surface_energy_J_per_m2": 1.72, "work_function_eV": [4.54, 4.63], "mean_tensile_surface_stress_averaged_over_directions_N_per_m": 1.9, "outer_atoms_move_out_from_slab_middle_A": [{"Al": 0.09}, {"Al": -0.04}]}, "structure": {"cell": {"a": 7.246, "c": 27.264}, "sites": [["Y", "6c", 0, 0, 0.1669], ["Ni", "18f", 0, 0.3397, 0.582], ["Al", "6c", 0, 0, 0.0519], ["Al", "6c", 0, 0, 0.2818], ["Al", "6c", 0, 0, 0.3869], ["Al", "9d", 0.3341, 0, 0], ["Al", "9e", 0.208, 0, 0.5], ["Al", "18f", 0, 0.6708, 0.432]], "relaxed_in": "r²SCAN", "starting_structure": "a calculated one from the Open Quantum Materials Database", "slab": {"atoms": 52, "thickness_A": 12.2, "surface_cell": {"a": 7.25, "b": 10.0, "gamma": 111.2}}}, "ground_state": {"method": "r²SCAN", "program": "dft", "energy_above_hull_meV_per_atom": 0, "magnetic_order": "none"}, "notes_on_the_results": {"notes": ["Another cut of this face gives 1.72 J/m², as the mean of its two sides."]}, "run_times": {"this_property": ["The learned potential PET-OMat, first guess at the structure, which DFT may not use (26 atoms): 11 s on 4 vCPUs (AMD EPYC).", "The learned potential PET-OMat, screening and relaxations of candidate slabs, 4 runs: from 2.3 min (at most 200 atoms, 2 faces) to 6.5 min (at most 112 atoms, 12 faces) on 16 vCPUs (AMD EPYC), summing to 14 min.", "r²SCAN relaxation in a fixed cell, 5 runs (cell with vacuum): from 26 s (52 atoms, 25 k-points, 4 steps) to 4.3 min (104 atoms, 12 k-points, 5 steps) on 16 vCPUs, summing to 10 min.", "r²SCAN single point, 10 runs: from 39 s (26 atoms, 8×8×8 k-mesh) to 3.2 min (104 atoms, 24 k-points, cell with vacuum) on 16 vCPUs, summing to 16 min.", "Together these used 11 vCPU-hours.", "These runs were for 5 cuts of its faces together."]}}